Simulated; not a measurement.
{"formula": "LaMnIrGe2", "space_group": "I-4m2", "property": "plasma frequency and Fermi velocity", "method": {"name": "r²SCAN", "program": "The DFT code and BoltzTraP2 26.3.1", "known_error": "In our tests on 28 metals, its plasma frequencies missed the measured ones by 13% in the median and were mostly too high, most of all in the magnets Fe and FeSn, at 1.7 and 2.6 times the measured."}, "notes": ["BoltzTraP2 interpolated the bands from 314 irreducible k-points. The sums over the Fermi surface are at 300 K, without spin–orbit coupling, averaged over magnetic domains. The plasma frequency is Drude's, unscreened. All electrons are taken to have one mean free path λ, which isn't calculated. Correlations that make electrons heavier are left out.", "These are the figures of the magnetic order that is given, and can change much with that order.", "The remaining notes are on the crystal's structure and ground state.", "r²SCAN can give a metal moments that are too large, or that the real one lacks, and can choose the wrong order."], "caution": "The crystal's structure or ground state is in some doubt; see the notes after the results.", "values": {"plasma_frequency_eV": 2.12, "rms_fermi_velocity_1e5_m_per_s": 2.82, "resistivity_times_mean_free_path_1e-16_ohm_m2": 34.0, "lowest_plasma_frequency_eV": 2.03, "highest_plasma_frequency_eV": 2.17, "resistivity_times_mean_free_path_along_best_axis_1e-16_ohm_m2": 33.4, "resistivity_times_mean_free_path_along_worst_axis_1e-16_ohm_m2": 35.4}, "structure": {"cell": {"a": 4.147, "c": 10.955}, "sites": [["La", "2a", 0, 0, 0], ["Mn", "2c", 0, 0.5, 0.25], ["Ir", "2d", 0, 0.5, 0.75], ["Ge", "4e", 0, 0, 0.3793]], "relaxed_in": "r²SCAN", "starting_structure": "a calculated one from the Alexandria database"}, "ground_state": {"method": "r²SCAN", "program": "dft", "energy_above_hull_meV_per_atom": 0, "magnetic_order": "antiferromagnetic"}, "notes_on_the_results": {"notes": ["The plasma frequency is 2.17 eV in the ab plane and 2.03 along c, with a root mean square of 2.12. On their own k-mesh, these sums have 0.41 states per eV and atom at the Fermi level.", "The resistivity times λ is 33.4 × 10⁻¹⁶ Ω m² in the ab plane and 35.4 along c, with a harmonic mean of 34.0.", "The remaining notes are on the crystal's structure and ground state.", "In its magnetic order, a distortion shifts atoms by up to 0.01 Å, which is averaged out in the structure that is given."]}, "run_times": {"this_property": ["r²SCAN single point with band energies, 3 runs (10 atoms, 480 k-points, spin-polarised): from 35 s (bands at 134 k-points) to 65 s (bands at 314 k-points) on 16 vCPUs (AMD EPYC), summing to 2.5 min.", "BoltzTraP2, band interpolation and Boltzmann transport, 2 runs (10 atoms, 10 bands): 3 s (134 irreducible k-points) and 4 s (314 irreducible k-points) on 4 vCPUs (AMD EPYC).", "Together these used 40 vCPU-minutes."]}}